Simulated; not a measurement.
{"formula": "Sr2ZnIn", "space_group": "P4/mmm", "property": "plasma frequency and Fermi velocity", "method": {"name": "r²SCAN", "program": "The DFT code and BoltzTraP2 26.3.1", "known_error": "In our tests on 28 metals, its plasma frequencies missed the measured ones by 13% in the median and were mostly too high, most of all in the magnets Fe and FeSn, at 1.7 and 2.6 times the measured."}, "notes": ["BoltzTraP2 interpolated the bands from 972 irreducible k-points. The sums over the Fermi surface are at 300 K, without spin–orbit coupling. The plasma frequency is Drude's, unscreened. All electrons are taken to have one mean free path λ, which isn't calculated. Correlations that make electrons heavier are left out."], "values": {"plasma_frequency_eV": 3.55, "rms_fermi_velocity_1e5_m_per_s": 6.18, "resistivity_times_mean_free_path_1e-16_ohm_m2": 26.3, "lowest_plasma_frequency_eV": 2.76, "highest_plasma_frequency_eV": 4.76, "resistivity_times_mean_free_path_along_best_axis_1e-16_ohm_m2": 16.0, "resistivity_times_mean_free_path_along_worst_axis_1e-16_ohm_m2": 38.7}, "structure": {"cell": {"a": 5.695, "c": 3.91}, "sites": [["Sr", "2e", 0, 0.5, 0.5], ["Zn", "1a", 0, 0, 0], ["In", "1c", 0.5, 0.5, 0]], "relaxed_in": "r²SCAN", "starting_structure": "a calculated one from the Alexandria database"}, "ground_state": {"method": "r²SCAN", "program": "dft", "energy_above_hull_meV_per_atom": 38, "magnetic_order": "none"}, "notes_on_the_results": {"notes": ["The plasma frequency is 2.76 eV in the ab plane and 4.76 along c, with a root mean square of 3.55. On their own k-mesh, these sums have 0.40 states per eV and atom at the Fermi level.", "The resistivity times λ is 38.7 × 10⁻¹⁶ Ω m² in the ab plane and 16.0 along c, with a harmonic mean of 26.3."]}, "run_times": {"this_property": ["r²SCAN single point with band energies, 6 runs (4 atoms, 350 k-points): from 11 s (bands at 70 k-points) to 20 s (bands at 320 k-points) on 4 vCPUs (AMD EPYC), summing to 93 s.", "r²SCAN single point with band energies (4 atoms, 350 k-points, bands at 972 k-points): 9 s on 16 vCPUs (AMD EPYC).", "BoltzTraP2, band interpolation and Boltzmann transport, 4 runs (4 atoms, 4 bands): from 7 s (165 irreducible k-points) to 14 s (972 irreducible k-points) on 4 vCPUs (AMD EPYC), summing to 40 s.", "Together these used 11 vCPU-minutes."]}}